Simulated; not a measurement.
{"material": "amorphous SiO₂/largely crystalline HfO₂ with an oxide layer of 50% Ta and 50% Tl", "family": "dipole layers between amorphous silica and largely crystalline hafnia", "design": {"dopant": "Tl", "codopant": "Ta", "share": 50}, "added_cations_1e14_per_cm2": {"Ta": 3.63, "Tl": 3.63}, "method": "Learned potentials made this structure. NEP89 quenched the two films, and PET-MAD relaxed them, and then, with every mass set to 25 u, melted the middle of the stack at 5000 K, held it at 3200 K for 4.5 ps, cooled it to 1400 K in 9 ps and then to 100 K, and relaxed it. r²SCAN at 500 eV (PAW, Γ point, dipole correction) then relaxed it for up to 12 steps, towards 0.12 eV/Å. Atoms tagged 0 stayed where the potentials put them, and those tagged 2 moved as one body. The undoped stacks' and crystalline oxides' values were calculated beforehand in the DFT code, with the same PAW files. A threshold shift is the vacuum step of a blank, which is the same stack with a layer of HfO₂, less this stack's.", "check_against_measurements": "This method missed its check: for six elements, differences between mean shifts were 0.32 V off, where 0.25 was allowed and predicting no change gives 0.44. That supports a large change's direction, and not its size. The other quantities are unchecked. No measured shift was compared for Tl.", "limits": "There is no silicon channel, gate metal or fixed charge, and the layer was put at the interface by hand. The potentials have no explicit long-range electrostatics. PET-MAD's energies favour large dipoles more than r²SCAN's do, so it probably exaggerates differences between layers. The slab's free faces can set its gap. The melt's height is fixed by an assumed volume for each oxide, which the added thickness mostly repeats.", "note": "This is one small glass. Its step scatters from glass to glass by 0.6 to 1.2 V, depending on the layer, so only the mean of many is a prediction. A state's shares are as the DFT code divides it among the atoms, and another division would give other shares.", "zero_of_the_shifts": "The blank only adds HfO₂ to HfO₂, which should shift nothing, yet its vacuum step lies 0.26 ± 0.05 V from that of the stack with no layer, for an unknown cause. So the zero of these shifts is unsure by about that much, and those from the blank were mostly more negative than the measured ones.", "threshold_shift_of_all_cells_V": {"mean": -0.627, "standard_error": 0.073, "cells": 128, "mean_from_the_stack_with_no_layer": -0.362}, "r2SCAN": {"vacuum_step_hafnia_less_silica_eV": -0.947, "slab_gap_eV": 3.766, "highest_filled_state_shares": {"Si": 0.0, "O": 0.72, "Hf": 0.03, "Ta": 0.01, "Tl": 0.23}, "lowest_empty_state_shares": {"Si": 0.0, "O": 0.31, "Hf": 0.08, "Ta": 0.31, "Tl": 0.3}, "threshold_shift_V": -0.669, "largest_force_left_eV_per_angstrom": 0.12, "dopants": {"Ta": {"effective_coordination_number": 5.73, "oxygen_bond_angstrom": 1.981, "share_of_its_oxygens_on_Si": 0.0, "share_of_its_oxygens_on_Hf": 0.96}, "Tl": {"effective_coordination_number": 3.64, "oxygen_bond_angstrom": 2.655, "share_of_its_oxygens_on_Si": 0.07, "share_of_its_oxygens_on_Hf": 1.0}}, "Si_O_Si_bridges": 47, "oxygens_on_one_Si": 2, "O_O_bonds": 0}, "structure_from_the_learned_potentials": {"cell_angstrom": [10.5, 10.5, 29.0], "elements": "Si O Si O O O O O O Si O O O O Si Si O Si O Si O O O O Si O Si Si O O Si O O Si Si Si O O O Si O Si O O O Si Si Si Si O O O O O O O O O O O Si Si O O Si O O Si O O O O Hf O O O O O O O O O O O Hf Hf Hf O Hf O O O O O Hf Hf O O Hf O Hf O O O Hf O O O O Hf Hf O O Hf O O O O Hf Hf O O Hf Hf O O Hf O O Hf O O O Hf Hf O O O Hf O Hf O Hf O Ta O Ta Ta O O Tl O Tl O O O Ta O O Tl Tl O O O", "tags": "11101010110010101110000110000110000010011010110111100110111000100001110011112122211211121222111221212222121122212221211121121112211112211221222211111111111111111111", "positions_angstrom": [[5.386, 9.32, 11.368], [10.206, 0.727, 10.033], [2.58, 8.806, 11.292], [9.895, 1.526, 6.05], [6.114, 2.624, 12.098], [2.95, 8.216, 5.327], [4.012, 8.758, 12.083], [3.954, 6.67, 8.752], [8.491, 1.604, 11.784], [8.966, 0.267, 10.977], [7.539, 0.433, 5.281], [5.524, 9.154, 5.252], [1.586, 7.541, 11.553], [8.316, 4.594, 7.693], [8.049, 8.474, 12.756], [4.426, 3.384, 8.575], [3.574, 1.79, 12.345], [7.256, 4.379, 8.876], [1.624, 2.111, 10.673], [0.412, 2.685, 6.592], [1.203, 8.597, 7.239], [1.874, 0.763, 8.217], [1.94, 2.366, 6.176], [7.518, 5.638, 9.88], [8.418, 5.725, 11.234], [10.326, 4.081, 6.027], [7.068, 9.426, 5.722], [8.041, 10.284, 8.322], [0.317, 2.795, 8.221], [5.503, 8.5, 9.954], [2.042, 1.255, 12.051], [9.375, 7.399, 7.273], [2.1, 6.208, 6.822], [9.219, 7.242, 5.655], [4.06, 9.236, 5.982], [2.875, 1.327, 7.027], [1.373, 1.188, 13.512], [3.12, 4.274, 8.247], [8.546, 5.795, 5.33], [7.587, 2.909, 11.455], [6.565, 9.132, 12.456], [1.636, 7.568, 6.049], [7.942, 7.031, 12.016], [5.764, 4.244, 8.222], [7.504, 3.08, 9.84], [4.846, 1.912, 11.357], [8.265, 1.59, 6.158], [4.229, 8.235, 8.972], [0.642, 6.848, 10.414], [4.497, 2.866, 10.104], [7.814, 10.249, 9.914], [0.289, 7.352, 5.122], [3.415, 0.221, 5.983], [10.018, 5.87, 11.028], [2.92, 8.823, 9.71], [9.588, 9.929, 7.986], [0.696, 0.405, 16.554], [5.233, 0.389, 10.962], [9.109, 9.536, 12.044], [7.849, 1.303, 7.737], [10.303, 8.498, 8.036], [2.657, 5.803, 8.296], [1.503, 5.948, 9.402], [7.112, 9.356, 7.354], [8.732, 4.411, 6.149], [4.313, 8.902, 7.533], [8.168, 8.371, 5.121], [0.876, 1.606, 9.278], [1.899, 10.209, 11.582], [10.437, 8.051, 9.581], [4.19, 2.051, 7.673], [7.878, 3.098, 5.656], [4.035, 10.493, 18.441], [4.281, 3.7, 19.774], [2.579, 2.603, 15.339], [7.695, 9.388, 16.601], [0.638, 4.574, 23.878], [4.021, 6.395, 20.093], [4.14, 4.574, 23.878], [0.639, 9.823, 23.879], [9.391, 2.165, 21.869], [4.195, 1.167, 20.168], [9.317, 1.168, 18.214], [7.639, 9.822, 23.878], [7.596, 10.262, 18.404], [2.186, 0.537, 15.319], [5.682, 7.941, 19.811], [4.141, 9.822, 23.878], [2.311, 7.723, 19.67], [5.89, 10.14, 22.059], [5.888, 2.167, 21.869], [9.391, 10.139, 22.058], [7.628, 8.788, 19.859], [7.729, 6.003, 16.526], [0.451, 5.073, 18.452], [2.389, 8.672, 23.449], [4.136, 7.382, 23.816], [9.596, 9.172, 18.212], [9.39, 3.423, 23.451], [7.642, 3.655, 20.082], [4.14, 6.007, 22.348], [7.642, 4.573, 23.879], [7.642, 7.381, 23.819], [4.141, 2.133, 23.825], [9.467, 7.78, 19.819], [2.389, 4.892, 22.06], [2.221, 9.271, 18.043], [8.338, 8.13, 14.293], [9.391, 4.887, 22.056], [5.89, 3.422, 23.452], [9.391, 8.672, 23.45], [6.015, 1.265, 18.16], [0.64, 7.381, 23.822], [4.141, 0.76, 22.353], [2.384, 7.418, 21.865], [3.92, 8.975, 19.96], [0.641, 2.132, 23.824], [2.557, 9.017, 15.136], [5.991, 2.521, 19.742], [8.81, 7.755, 16.265], [2.392, 2.17, 21.87], [6.204, 4.052, 18.131], [9.309, 2.468, 19.78], [2.39, 3.424, 23.453], [0.461, 0.98, 20.172], [9.344, 6.551, 18.204], [2.518, 2.685, 19.803], [5.891, 4.89, 22.06], [5.891, 7.416, 21.867], [4.472, 5.262, 18.292], [0.6, 6.296, 20.248], [0.641, 3.545, 19.845], [7.639, 1.061, 20.217], [7.641, 0.757, 22.351], [0.639, 6.009, 22.349], [5.705, 9.304, 18.292], [0.254, 7.708, 15.956], [7.64, 2.131, 23.821], [0.641, 0.76, 22.352], [9.173, 3.984, 18.241], [7.642, 6.007, 22.349], [9.393, 7.415, 21.867], [5.89, 8.672, 23.448], [2.391, 10.144, 22.061], [2.138, 7.538, 16.241], [2.286, 1.3, 18.432], [7.694, 5.251, 18.531], [2.434, 4.251, 16.097], [4.335, 4.482, 16.398], [6.09, 6.522, 18.478], [5.394, 8.73, 15.561], [0.572, 4.362, 16.516], [6.196, 5.472, 14.735], [3.777, 7.055, 17.263], [3.957, 0.41, 16.399], [1.491, 6.784, 18.023], [0.595, 10.43, 18.516], [2.477, 4.29, 18.151], [8.161, 4.316, 12.057], [5.616, 2.149, 15.809], [9.48, 2.376, 15.876], [7.887, 6.208, 20.215], [0.703, 8.939, 20.029], [2.359, 5.955, 15.179]]}, "structure_after_r2SCAN": {"cell_angstrom": [10.5, 10.5, 29.0], "elements": "Si O Si O O O O O O Si O O O O Si Si O Si O Si O O O O Si O Si Si O O Si O O Si Si Si O O O Si O Si O O O Si Si Si Si O O O O O O O O O O O Si Si O O Si O O Si O O O O Hf O O O O O O O O O O O Hf Hf Hf O Hf O O O O O Hf Hf O O Hf O Hf O O O Hf O O O O Hf Hf O O Hf O O O O Hf Hf O O Hf Hf O O Hf O O Hf O O O Hf Hf O O O Hf O Hf O Hf O Ta O Ta Ta O O Tl O Tl O O O Ta O O Tl Tl O O O", "tags": "11101010110010101110000110000110000010011010110111100110111000100001110011112122211211121222111221212222121122212221211121121112211112211221222211111111111111111111", "positions_angstrom": [[5.317, 9.426, 11.267], [10.253, 0.781, 10.024], [2.525, 8.943, 11.311], [9.895, 1.526, 6.05], [6.13, 2.634, 12.097], [2.95, 8.216, 5.327], [3.983, 8.872, 12.056], [3.954, 6.67, 8.752], [8.528, 1.699, 11.757], [8.99, 0.37, 10.941], [7.539, 0.433, 5.281], [5.524, 9.154, 5.252], [1.553, 7.656, 11.565], [8.316, 4.594, 7.693], [8.009, 8.67, 12.644], [4.426, 3.384, 8.575], [3.578, 1.884, 12.348], [7.25, 4.437, 8.885], [1.732, 2.212, 10.517], [0.412, 2.685, 6.592], [1.203, 8.597, 7.239], [1.874, 0.763, 8.217], [1.94, 2.366, 6.176], [7.521, 5.714, 9.884], [8.409, 5.818, 11.257], [10.326, 4.081, 6.027], [7.068, 9.426, 5.722], [8.041, 10.284, 8.322], [0.317, 2.795, 8.221], [5.457, 8.541, 9.909], [2.028, 1.464, 11.954], [9.375, 7.399, 7.273], [2.1, 6.208, 6.822], [9.219, 7.242, 5.655], [4.06, 9.236, 5.982], [2.875, 1.327, 7.027], [1.153, 1.855, 13.215], [3.12, 4.274, 8.247], [8.546, 5.795, 5.33], [7.593, 2.986, 11.465], [6.554, 9.284, 12.257], [1.636, 7.568, 6.049], [7.989, 7.137, 12.079], [5.764, 4.244, 8.222], [7.508, 3.151, 9.853], [4.842, 1.984, 11.347], [8.265, 1.59, 6.158], [4.168, 8.249, 8.97], [0.65, 6.896, 10.431], [4.502, 2.962, 10.12], [7.82, 10.334, 9.906], [0.289, 7.352, 5.122], [3.415, 0.221, 5.983], [10.013, 5.928, 11.043], [2.878, 8.887, 9.719], [9.588, 9.929, 7.986], [0.192, 1.765, 16.304], [5.14, 0.479, 10.834], [9.16, 9.619, 11.961], [7.849, 1.303, 7.737], [10.303, 8.498, 8.036], [2.657, 5.803, 8.296], [1.524, 5.989, 9.427], [7.112, 9.356, 7.354], [8.732, 4.411, 6.149], [4.313, 8.902, 7.533], [8.168, 8.371, 5.121], [0.901, 1.635, 9.24], [1.878, 10.361, 11.671], [10.43, 8.072, 9.577], [4.19, 2.051, 7.673], [7.878, 3.098, 5.656], [3.586, 11.962, 18.191], [3.774, 5.175, 19.535], [1.796, 3.961, 14.934], [7.286, 10.694, 16.305], [0.144, 6.135, 23.622], [3.505, 7.895, 19.811], [3.645, 6.135, 23.622], [0.144, 11.384, 23.623], [8.896, 3.726, 21.613], [3.706, 2.665, 19.902], [8.849, 2.613, 17.961], [7.145, 11.383, 23.622], [7.125, 11.69, 18.077], [1.754, 1.84, 15.152], [5.211, 9.398, 19.529], [3.646, 11.383, 23.622], [1.839, 9.243, 19.444], [5.396, 11.701, 21.803], [5.393, 3.728, 21.613], [8.896, 11.7, 21.802], [7.132, 10.296, 19.566], [7.251, 7.298, 16.429], [0.002, 6.539, 18.246], [1.894, 10.233, 23.193], [3.642, 8.943, 23.56], [9.123, 10.62, 17.964], [8.896, 4.984, 23.195], [7.138, 5.154, 19.845], [3.646, 7.568, 22.092], [7.147, 6.134, 23.623], [7.148, 8.942, 23.563], [3.646, 3.694, 23.569], [8.986, 9.287, 19.58], [1.895, 6.452, 21.804], [1.788, 10.734, 17.809], [8.074, 8.662, 14.22], [8.896, 6.448, 21.8], [5.396, 4.983, 23.196], [8.896, 10.232, 23.194], [5.536, 2.692, 17.903], [0.145, 8.942, 23.566], [3.647, 2.321, 22.097], [1.889, 8.979, 21.609], [3.479, 10.473, 19.71], [0.146, 3.693, 23.568], [2.225, 10.326, 14.94], [5.494, 3.99, 19.478], [8.425, 9.038, 16.158], [1.897, 3.731, 21.614], [5.702, 5.464, 17.883], [8.824, 3.943, 19.522], [1.895, 4.985, 23.197], [0.01, 2.52, 19.904], [8.907, 8.0, 18.002], [2.009, 4.149, 19.528], [5.396, 6.451, 21.804], [5.396, 8.976, 21.611], [3.959, 6.657, 18.009], [0.11, 7.836, 19.999], [0.16, 5.057, 19.65], [7.155, 2.568, 19.944], [7.146, 2.318, 22.095], [0.145, 7.57, 22.093], [5.219, 10.716, 17.955], [-0.149, 9.098, 15.772], [7.145, 3.692, 23.565], [0.147, 2.321, 22.096], [8.72, 5.437, 18.035], [7.148, 7.568, 22.093], [8.898, 8.976, 21.611], [5.395, 10.233, 23.192], [1.896, 11.704, 21.805], [1.73, 8.842, 15.953], [1.803, 2.76, 18.141], [7.192, 6.671, 18.338], [1.875, 5.578, 15.801], [3.764, 5.666, 16.177], [5.575, 7.915, 18.273], [4.991, 10.138, 15.263], [0.051, 5.857, 16.285], [5.741, 6.829, 14.601], [3.408, 8.346, 16.84], [3.518, 1.892, 16.145], [1.154, 8.209, 17.808], [0.128, 11.898, 18.261], [1.949, 5.666, 17.884], [8.122, 4.412, 12.071], [5.222, 3.567, 15.544], [9.033, 3.89, 15.618], [7.392, 7.747, 19.971], [0.222, 10.468, 19.777], [1.883, 7.258, 14.856]]}, "run_times": ["melt and quench of 2 cells with the learned potential PET-MAD, 64 runs (164 atoms): 2,117 to 5,622 s each on 4 vCPUs (AMD EPYC, Intel Xeon).", "r²SCAN relaxation, 128 runs (164 atoms): 115 to 777 s each on 16 vCPUs (AMD EPYC, Intel Xeon).", "HSE06 single point, 4 runs (164 atoms): 643 to 810 s each on 16 vCPUs (AMD EPYC)."]}